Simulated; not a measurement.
{"formula": "CdNpMoO6", "space_group": "P4_2nm", "property": "Mössbauer parameters", "of": {"nucleus": "237Np"}, "method": {"name": "r²SCAN", "program": "dft", "known_error": "In our tests its isomer shifts missed 6 measured ones by 6 mm/s on average, of a range of 92."}, "notes": ["The parameters are for atoms at rest. They are calculated with harder PAW data than usual. Velocities are for the γ ray of 59.54 keV. They are calculated without the U, on the structure and in the magnetic order that r²SCAN+U gave. The coupling is eQVzz, for the ground level's tabulated quadrupole moment Q of +3886 mb (Stone, IAEA, INDC(NDS)-0833, 2021).", "The isomer shift is against NpAl₂, from the density at the nucleus by a straight line that is fitted to the measured shifts of 6 sites. So few sites, of which only one is in a metal, make the known error itself unsure. The one of Np(VI) was missed by 16 mm/s when it was left out of the fit. We haven't compared this nucleus's calculated couplings with measured ones.", "Spin–orbit coupling is left out, which can move the gradients at and beside Np. In our tests it moved some heavy elements' by next to nothing, and Bi's in Bi₂Se₃ by over half.", "The gradients are those of the magnetic state, whose order, uneven filling of the orbitals or slight distortion can give a site a gradient or an asymmetry that the structure's symmetry forbids.", "The remaining notes are on the crystal's structure and ground state.", "The ground state's moments on neptunium are the spins alone, without the orbital moments that spin–orbit coupling brings. The real moments on neptunium, and their order, may be quite different, or they may vanish.", "The gap in r²SCAN+U may be too narrow, but a U on Mo or W can also open a gap in a crystal that is really a metal.", "r²SCAN+U can choose the wrong magnetic order, or give one to a crystal that really has none."], "caution": "Some of these results are doubtful; see the notes after them.", "structure": {"cell": {"a": 4.885, "c": 9.918}, "sites": [["Cd", "2a", 0, 0, 0], ["Np", "2a", 0, 0, 0.3304], ["Mo", "2a", 0, 0, 0.6608], ["O", "4c", 0.1807, 0.1807, 0.5034], ["O", "4c", 0.2035, 0.2035, 0.8193], ["O", "4c", 0.2138, 0.2138, 0.18]], "relaxed_in": "r²SCAN+U (U = 1 eV on Np and 2.7 eV on Mo)", "starting_structure": "a calculated one from the Alexandria database"}, "values": {"sites": {"Np": {"isomer_shift_mm_per_s": -48, "quadrupole_coupling_mm_per_s": null}}}, "ground_state": {"method": "r²SCAN+U", "program": "dft", "energy_above_hull_meV_per_atom": 201, "magnetic_order": "ferromagnetic"}, "notes_on_the_results": {"notes": ["At Np the calculation gives a quadrupole coupling eQVzz of +51.26 mm/s, from Vzz = +26.2 at right angles to c and η = 0.88, with Vzz in 10²¹ V/m².", "No quadrupole coupling is given as a value, since the f shell may be partly filled, and this calculation can't be relied on for which of its orbitals are filled.", "No hyperfine field is given, since at Np it usually comes mostly from the 5f electrons' orbital moment, which needs spin–orbit coupling.", "By the DFT code in r²SCAN the crystal is a metal, with moments of up to 1.58 μB, so these values are of another state than the DFT code's in r²SCAN+U.", "The remaining notes are on the crystal's structure and ground state.", "The gap depends on the magnetic order: on the k-points of the final runs in r²SCAN+U, an order with opposed spins at +15.8 meV per Np or Mo atom has a gap about 0.6 eV wider than the given order's.", "The electrons with a U may settle in several states, and this is the lowest that a search found in this cell."]}, "run_times": {"this_property": ["r²SCAN single point (18 atoms, 75 k-points, spin-polarised): 82 s on 4 vCPUs (Intel Xeon).", "r²SCAN single point (18 atoms, 384 k-points, spin-polarised): 66 s on 16 vCPUs (Intel Xeon).", "r²SCAN single point with electric field gradients, 2 runs (18 atoms, spin-polarised, 800 eV cutoff): 2.9 min (384 k-points) and 4.7 min (810 k-points) on 16 vCPUs (Intel Xeon).", "Together these used 2.4 vCPU-hours."]}}